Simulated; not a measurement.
{"formula": "HfTiSnC", "space_group": "P6_3mc", "property": "Bader charges", "method": {"name": "r²SCAN, with Bader's analysis of the density", "program": "our DFT code", "known_error": "In our tests on over 100 crystals, our DFT code's and VASP's mean charges of an element differed by 0.01 e in the median, and by about 0.3 e at most, in perchlorates, where our DFT code's match a calculation with all the electrons."}, "notes": ["A Bader charge is not an oxidation state: in a salt it's usually smaller, and in an alloy it also counts how the atoms share the space.", "Our own script averages the atoms' charges, and gives any maximum of the density on a bond between two like atoms of a non-metal or metalloid to those atoms.", "Electrons between the atoms, as in an electride, count as an atom's unless the density has a maximum there.", "The values leave out spin–orbit coupling."], "values": {"mean_charges_e": {"Hf": 1.6, "Ti": 1.51, "Sn": -0.92, "C": -2.19}, "mean_basin_volumes_Å3": {"Hf": 13.6, "Ti": 10.0, "Sn": 26.8, "C": 14.1}}, "structure": {"cell": {"a": 3.254, "c": 14.081}, "sites": [["Hf", "2b", "1/3", "2/3", 0], ["Ti", "2b", "1/3", "2/3", 0.3343], ["Sn", "2b", "1/3", "2/3", 0.6726], ["C", "2a", 0, 0, 0.4114]], "relaxed_in": "r²SCAN", "starting_structure": "a calculated one from the Open Quantum Materials Database"}, "ground_state": {"method": "r²SCAN", "program": "our DFT code", "energy_above_hull_meV_per_atom": 19, "magnetic_order": "none"}, "run_times": {"this_property": ["Our DFT code, r²SCAN single point with Bader charges (8 atoms, 900 k-points): 39 s on 4 vCPUs (AMD EPYC)."]}}